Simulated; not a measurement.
{"material": "amorphous SiO₂/largely crystalline HfO₂ with an oxide layer of 50% Ba and 50% Yb", "family": "dipole layers between amorphous silica and largely crystalline hafnia", "design": {"dopant": "Ba", "codopant": "Yb", "share": 50}, "added_cations_1e14_per_cm2": {"Ba": 3.63, "Yb": 3.63}, "method": "Learned potentials made this structure. NEP89 quenched the two films, and PET-MAD relaxed them, and then, with every mass set to 25 u, melted the middle of the stack at 5000 K, held it at 3200 K for 4.5 ps, cooled it to 1400 K in 9 ps and then to 100 K, and relaxed it. r²SCAN in VASP at 420 eV (PAW, Γ point, dipole correction) then relaxed it for up to 12 steps, towards 0.12 eV/Å. Atoms tagged 0 stayed where the potentials put them, and those tagged 2 moved as one body. A threshold shift is the vacuum step of a blank, which is the same stack with a layer of HfO₂, less this stack's. The learned potential is poor for open 4f shells, so it melted Lu in place of Yb, and only the DFT relaxation tells the two apart. There Yb is trivalent, with its 4f electrons held in the core, so their levels are left out of the gap. Our DFT code has no PAW file of Eu, Gd or Yb with 4f in the core, so VASP calculated these cells. The undoped ones are our DFT code's.", "check_against_measurements": "This method missed its check: for six elements, differences between mean shifts were 0.32 V off, where 0.25 was allowed and predicting no change gives 0.44. That supports a large change's direction, and not its size. The other quantities are unchecked. No measured shift was compared for Ba. No measured shift was compared for Yb.", "limits": "There is no silicon channel, gate metal or fixed charge, and the layer was put at the interface by hand. The potentials have no explicit long-range electrostatics. PET-MAD's energies favour large dipoles more than r²SCAN's do, so it probably exaggerates differences between layers. The slab's free faces can set its gap. The melt's height is fixed by an assumed volume for each oxide, which the added thickness mostly repeats.", "note": "This is one small glass. Its step scatters from glass to glass by 0.6 to 1.2 V, depending on the layer, so only the mean of many is a prediction. A state's shares are of its weight inside VASP's PAW spheres, and another division would give other shares.", "zero_of_the_shifts": "The blank only adds HfO₂ to HfO₂, which should shift nothing, yet its vacuum step lies 0.26 ± 0.05 V from that of the stack with no layer, for an unknown cause. So the zero of these shifts is unsure by about that much, and those from the blank were mostly more negative than the measured ones.", "threshold_shift_of_all_cells_V": {"mean": -0.922, "standard_error": 0.08, "cells": 127, "mean_from_the_stack_with_no_layer": -0.654}, "r2SCAN": {"vacuum_step_hafnia_less_silica_eV": 0.317, "slab_gap_eV": 3.748, "highest_filled_state_shares": {"O": 0.89, "Si": 0.0, "Hf": 0.06, "Yb": 0.02, "Ba": 0.02}, "lowest_empty_state_shares": {"O": 0.47, "Si": 0.39, "Hf": 0.01, "Yb": 0.12, "Ba": 0.01}, "threshold_shift_V": -1.735, "largest_force_left_eV_per_angstrom": 0.261, "dopants": {"Ba": {"effective_coordination_number": 6.3, "oxygen_bond_angstrom": 2.723, "share_of_its_oxygens_on_Si": 0.76, "share_of_its_oxygens_on_Hf": 0.36}, "Yb": {"effective_coordination_number": 4.6, "oxygen_bond_angstrom": 2.127, "share_of_its_oxygens_on_Si": 0.47, "share_of_its_oxygens_on_Hf": 0.58}}, "Si_O_Si_bridges": 42, "oxygens_on_one_Si": 13, "O_O_bonds": 0}, "structure_from_the_learned_potentials": {"cell_angstrom": [10.5, 10.5, 30.0], "elements": "O O O O O O Si O O O O O Si Si O O Si O O Si O O Si Si O O O Si O Si Si O O O O O Si O O O Si O O Si Si Si O Si Si Si Si Si O O Si Si O O O O O Si O O Si O O O O O O O Hf O Hf Hf O Hf Hf Hf O Hf O O O O O O O Hf Hf O Hf Hf O O O O Hf O O O Hf O O O O Hf O O O O O Hf O O O Hf Hf Hf O Hf O O O Hf Hf O O O O O O O O O O Hf Hf O O O Hf O O Yb O O Ba O Yb Ba O O Yb Ba O Yb O Ba O O", "tags": "110111010000111101000011111101010110011010100010111110011111100110000001211121212222122121212111212211212112111221112111122221221122122221211122111111111111111111", "positions_angstrom": [[8.281, 4.849, 10.916], [9.906, 7.353, 12.676], [5.738, 10.232, 6.6], [5.594, 4.593, 13.488], [1.192, 9.323, 12.877], [4.643, 1.185, 10.826], [6.43, 6.566, 7.828], [0.949, 5.202, 11.98], [1.25, 0.537, 7.713], [0.655, 1.933, 5.592], [3.642, 8.702, 7.038], [6.142, 5.999, 9.35], [6.378, 3.116, 13.653], [5.106, 6.698, 10.364], [10.074, 1.272, 9.358], [5.503, 10.319, 12.594], [0.728, 7.141, 8.229], [2.293, 1.94, 9.678], [9.621, 7.134, 5.682], [8.644, 1.46, 8.567], [10.139, 5.967, 7.986], [3.02, 0.403, 5.92], [4.236, 4.486, 12.56], [0.27, 5.005, 16.284], [6.858, 8.237, 13.644], [9.908, 1.514, 14.289], [0.501, 8.172, 15.026], [1.405, 4.641, 13.405], [0.461, 9.756, 5.487], [5.489, 8.734, 12.833], [0.999, 1.764, 8.749], [4.395, 5.531, 11.278], [2.16, 6.698, 7.576], [0.782, 7.247, 9.822], [7.003, 2.846, 12.179], [4.944, 6.432, 7.113], [1.363, 0.512, 6.096], [7.924, 2.452, 9.688], [6.885, 10.411, 15.081], [7.773, 0.113, 8.341], [3.433, 0.783, 9.895], [8.379, 9.39, 6.17], [3.973, 2.981, 12.186], [7.14, 9.61, 7.227], [4.124, 10.233, 6.977], [3.674, 7.267, 7.748], [0.722, 1.112, 11.921], [10.28, 2.947, 6.577], [10.384, 8.6, 13.609], [7.8, 9.224, 14.637], [1.906, 0.1, 12.172], [8.177, 3.253, 11.111], [1.261, 3.057, 13.503], [0.056, 8.493, 7.633], [9.87, 8.713, 6.18], [4.578, 1.278, 12.502], [3.112, 0.667, 13.091], [2.573, 10.109, 10.742], [3.0, 5.071, 13.505], [9.525, 2.914, 11.966], [0.011, 1.42, 18.896], [9.252, 5.818, 6.63], [8.962, 2.128, 7.115], [5.565, 7.869, 11.366], [0.008, 2.121, 12.969], [9.746, 4.379, 5.986], [3.961, 7.389, 9.344], [6.796, 8.162, 7.891], [7.65, 5.815, 7.035], [4.055, 0.388, 8.471], [0.745, 3.134, 7.893], [5.303, 1.926, 13.907], [5.205, 6.712, 22.983], [1.502, 4.187, 20.11], [5.191, 0.544, 19.059], [10.186, 8.164, 16.941], [5.204, 2.828, 24.456], [6.904, 8.453, 20.396], [3.454, 4.124, 24.086], [1.87, 0.417, 18.672], [1.705, 2.828, 24.459], [6.956, 9.375, 24.084], [10.455, 0.345, 22.698], [6.954, 2.874, 22.502], [6.8, 7.089, 18.883], [5.207, 8.08, 24.454], [5.204, 0.02, 24.508], [10.207, 3.563, 16.614], [3.452, 2.873, 22.501], [1.955, 5.848, 19.043], [3.454, 9.374, 24.084], [0.179, 6.92, 18.746], [6.952, 4.124, 24.086], [10.494, 2.807, 20.417], [5.124, 9.54, 20.646], [3.655, 4.542, 18.801], [3.454, 0.346, 22.694], [5.257, 4.285, 20.754], [8.702, 6.71, 22.984], [10.458, 8.124, 22.498], [8.677, 9.549, 20.781], [8.671, 1.72, 20.828], [10.455, 9.372, 24.085], [1.773, 1.738, 20.877], [3.456, 5.597, 22.697], [1.148, 9.484, 17.308], [3.423, 1.846, 18.906], [1.704, 6.71, 22.982], [7.007, 1.848, 18.776], [8.963, 4.118, 20.053], [9.422, 9.034, 18.574], [8.705, 8.079, 24.455], [8.704, 0.021, 24.513], [7.016, 3.171, 20.295], [3.576, 7.072, 18.867], [1.529, 9.472, 20.188], [10.455, 2.872, 22.504], [8.574, 0.379, 19.112], [10.315, 8.293, 20.358], [3.464, 3.129, 20.404], [9.112, 9.582, 13.719], [5.206, 1.461, 22.983], [3.456, 8.123, 22.499], [1.704, 5.27, 24.509], [5.204, 5.27, 24.511], [5.26, 5.756, 19.351], [1.704, 1.46, 22.986], [8.706, 2.829, 24.459], [6.779, 4.539, 18.721], [5.228, 1.783, 20.763], [8.701, 5.27, 24.512], [6.953, 5.596, 22.696], [1.753, 6.965, 20.828], [6.958, 8.125, 22.498], [1.704, 8.078, 24.453], [6.957, 0.348, 22.696], [1.705, 0.019, 24.511], [3.406, 8.477, 20.349], [10.453, 4.124, 24.088], [6.838, 9.835, 18.867], [5.189, 7.024, 20.911], [8.717, 6.938, 20.771], [8.706, 1.461, 22.987], [10.452, 5.596, 22.698], [5.097, 1.023, 17.035], [9.915, 6.122, 10.997], [3.597, 9.77, 18.648], [0.534, 5.242, 14.653], [3.583, 3.153, 16.548], [9.562, 6.056, 16.679], [10.457, 1.55, 16.288], [8.081, 5.921, 14.461], [8.748, 0.68, 17.077], [1.645, 5.333, 17.06], [6.996, 1.52, 16.327], [2.494, 7.401, 11.817], [8.383, 8.261, 15.818], [8.554, 5.834, 18.862], [1.999, 1.305, 16.752], [3.466, 9.698, 15.744], [7.263, 3.286, 14.972], [4.174, 8.258, 13.599]]}, "structure_after_r2SCAN": {"cell_angstrom": [10.5, 10.5, 30.0], "elements": "O O O O O O Si O O O O O Si Si O O Si O O Si O O Si Si O O O Si O Si Si O O O O O Si O O O Si O O Si Si Si O Si Si Si Si Si O O Si Si O O O O O Si O O Si O O O O O O O Hf O Hf Hf O Hf Hf Hf O Hf O O O O O O O Hf Hf O Hf Hf O O O O Hf O O O Hf O O O O Hf O O O O O Hf O O O Hf Hf Hf O Hf O O O Hf Hf O O O O O O O O O O Hf Hf O O O Hf O O Yb O O Ba O Yb Ba O O Yb Ba O Yb O Ba O O", "tags": "110111010000111101000011111101010110011010100010111110011111100110000001211121212222122121212111212211212112111221112111122221221122122221211122111111111111111111", "positions_angstrom": [[8.202, 4.871, 10.816], [9.763, 7.359, 12.565], [5.738, 10.232, 6.6], [5.469, 4.562, 13.431], [1.054, 9.308, 12.726], [4.638, 1.152, 10.824], [6.43, 6.566, 7.828], [0.841, 5.205, 11.84], [1.25, 0.537, 7.713], [0.655, 1.933, 5.592], [3.642, 8.702, 7.038], [6.142, 5.999, 9.35], [6.312, 3.12, 13.535], [5.068, 6.644, 10.357], [10.069, 1.277, 9.349], [5.389, 10.221, 12.592], [0.728, 7.141, 8.229], [2.304, 1.954, 9.655], [9.621, 7.134, 5.682], [8.644, 1.46, 8.567], [10.139, 5.967, 7.986], [3.02, 0.403, 5.92], [4.126, 4.43, 12.488], [0.295, 5.016, 16.139], [6.818, 8.17, 13.631], [9.817, 1.499, 14.191], [0.445, 8.123, 14.874], [1.288, 4.632, 13.263], [0.461, 9.756, 5.487], [5.437, 8.639, 12.848], [0.999, 1.764, 8.749], [4.316, 5.448, 11.192], [2.16, 6.698, 7.576], [0.791, 7.284, 9.81], [6.885, 2.888, 12.04], [4.944, 6.432, 7.113], [1.363, 0.512, 6.096], [7.879, 2.472, 9.608], [6.757, 10.316, 15.081], [7.773, 0.113, 8.341], [3.424, 0.778, 9.886], [8.379, 9.39, 6.17], [3.859, 2.911, 12.18], [7.14, 9.61, 7.227], [4.124, 10.233, 6.977], [3.674, 7.267, 7.748], [0.641, 1.113, 11.822], [10.28, 2.947, 6.577], [10.272, 8.59, 13.499], [7.734, 9.18, 14.622], [1.81, 0.086, 12.092], [8.093, 3.285, 11.021], [1.155, 3.051, 13.37], [0.056, 8.493, 7.633], [9.87, 8.713, 6.18], [4.51, 1.201, 12.489], [3.018, 0.611, 13.041], [2.525, 10.11, 10.677], [2.885, 5.048, 13.39], [9.419, 2.913, 11.88], [0.056, 1.518, 18.68], [9.252, 5.818, 6.63], [8.962, 2.128, 7.115], [5.532, 7.779, 11.388], [-0.097, 2.108, 12.868], [9.746, 4.379, 5.986], [3.961, 7.389, 9.344], [6.796, 8.162, 7.891], [7.65, 5.815, 7.035], [4.055, 0.388, 8.471], [0.745, 3.134, 7.893], [5.301, 1.878, 13.826], [5.274, 6.86, 22.732], [1.552, 4.298, 19.859], [5.251, 0.674, 18.89], [10.228, 8.244, 16.807], [5.273, 2.976, 24.205], [6.97, 8.578, 20.161], [3.523, 4.272, 23.835], [1.943, 0.586, 18.542], [1.774, 2.976, 24.208], [7.025, 9.523, 23.833], [10.524, 0.493, 22.447], [7.023, 3.022, 22.251], [6.841, 7.212, 18.661], [5.276, 8.228, 24.203], [5.273, 0.168, 24.257], [10.413, 3.512, 16.44], [3.522, 3.021, 22.25], [2.02, 5.97, 18.825], [3.524, 9.522, 23.833], [0.266, 7.061, 18.528], [7.021, 4.272, 23.835], [10.542, 2.933, 20.182], [5.182, 9.659, 20.415], [3.708, 4.681, 18.595], [3.524, 0.494, 22.443], [5.325, 4.421, 20.519], [8.772, 6.858, 22.733], [10.527, 8.273, 22.247], [8.744, 9.691, 20.578], [8.736, 1.86, 20.599], [10.524, 9.52, 23.834], [1.822, 1.856, 20.622], [3.525, 5.745, 22.446], [1.062, 9.706, 17.061], [3.502, 1.981, 18.738], [1.773, 6.858, 22.731], [7.071, 1.96, 18.564], [9.018, 4.233, 19.815], [9.418, 9.103, 18.398], [8.774, 8.227, 24.204], [8.773, 0.169, 24.262], [7.08, 3.294, 20.063], [3.635, 7.201, 18.624], [1.582, 9.572, 19.958], [10.525, 3.02, 22.253], [8.627, 0.488, 18.912], [10.364, 8.43, 20.145], [3.527, 3.287, 20.187], [9.011, 9.582, 13.666], [5.275, 1.609, 22.732], [3.525, 8.271, 22.248], [1.773, 5.418, 24.258], [5.273, 5.418, 24.26], [5.318, 5.883, 19.132], [1.774, 1.608, 22.735], [8.775, 2.978, 24.208], [6.83, 4.66, 18.49], [5.308, 1.929, 20.551], [8.77, 5.418, 24.261], [7.022, 5.744, 22.445], [1.844, 7.074, 20.594], [7.027, 8.273, 22.247], [1.773, 8.227, 24.202], [7.026, 0.496, 22.445], [1.775, 0.168, 24.26], [3.473, 8.587, 20.121], [10.523, 4.272, 23.837], [6.891, 9.969, 18.669], [5.245, 7.16, 20.672], [8.779, 7.076, 20.544], [8.776, 1.61, 22.736], [10.521, 5.744, 22.447], [5.133, 1.164, 16.891], [9.818, 6.171, 10.881], [3.635, 9.91, 18.464], [0.435, 5.266, 14.492], [3.61, 3.268, 16.364], [9.557, 6.008, 16.574], [10.564, 1.45, 16.158], [8.066, 5.894, 14.395], [8.78, 0.712, 16.89], [1.675, 5.462, 16.851], [7.033, 1.541, 16.171], [2.462, 7.382, 11.84], [8.378, 8.234, 15.775], [8.597, 5.952, 18.662], [2.134, 1.398, 16.625], [3.651, 9.778, 15.728], [7.252, 3.302, 14.809], [4.134, 8.135, 13.614]]}, "run_times": ["melt and quench of 2 cells with the learned potential PET-MAD, 64 runs (162 atoms): 2,030 to 5,521 s each on 4 vCPUs (AMD EPYC, Intel Xeon).", "r²SCAN relaxation in VASP, 128 runs (162 atoms): 865 to 6,816 s each on 16 vCPUs (AMD EPYC, Intel Xeon).", "HSE06 single point in VASP, 4 runs (162 atoms): 1,138 to 2,024 s each on 16 vCPUs (AMD EPYC, Intel Xeon)."]}